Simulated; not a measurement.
{"material": "amorphous SiO₂/largely crystalline HfO₂ with an oxide layer of 75% Ca and 25% Li", "family": "dipole layers between amorphous silica and largely crystalline hafnia", "design": {"dopant": "Ca", "codopant": "Li", "share": 25}, "added_cations_1e14_per_cm2": {"Ca": 5.44, "Li": 1.81}, "method": "Learned potentials made this structure. NEP89 quenched the two films, and PET-MAD relaxed them, and then, with every mass set to 25 u, melted the middle of the stack at 5000 K, held it at 3200 K for 4.5 ps, cooled it to 1400 K in 9 ps and then to 100 K, and relaxed it. r²SCAN at 500 eV (PAW, Γ point, dipole correction) then relaxed it for up to 12 steps, towards 0.12 eV/Å. Atoms tagged 0 stayed where the potentials put them, and those tagged 2 moved as one body. The undoped stacks' and crystalline oxides' values were calculated beforehand in the DFT code, with the same PAW files. A threshold shift is the vacuum step of a blank, which is the same stack with a layer of HfO₂, less this stack's.", "check_against_measurements": "This method missed its check: for six elements, differences between mean shifts were 0.32 V off, where 0.25 was allowed and predicting no change gives 0.44. That supports a large change's direction, and not its size. The other quantities are unchecked. No measured shift was compared for Ca. No measured shift was compared for Li.", "limits": "There is no silicon channel, gate metal or fixed charge, and the layer was put at the interface by hand. The potentials have no explicit long-range electrostatics. PET-MAD's energies favour large dipoles more than r²SCAN's do, so it probably exaggerates differences between layers. The slab's free faces can set its gap. The melt's height is fixed by an assumed volume for each oxide, which the added thickness mostly repeats.", "note": "This is one small glass. Its step scatters from glass to glass by 0.6 to 1.2 V, depending on the layer, so only the mean of many is a prediction. A state's shares are as the DFT code divides it among the atoms, and another division would give other shares.", "zero_of_the_shifts": "The blank only adds HfO₂ to HfO₂, which should shift nothing, yet its vacuum step lies 0.26 ± 0.05 V from that of the stack with no layer, for an unknown cause. So the zero of these shifts is unsure by about that much, and those from the blank were mostly more negative than the measured ones.", "threshold_shift_of_all_cells_V": {"mean": -0.834, "standard_error": 0.082, "cells": 124, "mean_from_the_stack_with_no_layer": -0.563}, "r2SCAN": {"vacuum_step_hafnia_less_silica_eV": -1.935, "slab_gap_eV": 2.382, "highest_filled_state_shares": {"Si": 0.06, "O": 0.94, "Hf": 0.0, "Li": 0.0, "Ca": 0.0}, "lowest_empty_state_shares": {"Si": 0.0, "O": 0.39, "Hf": 0.61, "Li": 0.0, "Ca": 0.0}, "threshold_shift_V": 0.774, "largest_force_left_eV_per_angstrom": 0.601, "dopants": {"Ca": {"effective_coordination_number": 5.12, "oxygen_bond_angstrom": 2.357, "share_of_its_oxygens_on_Si": 0.43, "share_of_its_oxygens_on_Hf": 0.64}, "Li": {"effective_coordination_number": 3.29, "oxygen_bond_angstrom": 1.868, "share_of_its_oxygens_on_Si": 0.71, "share_of_its_oxygens_on_Hf": 0.86}}, "Si_O_Si_bridges": 41, "oxygens_on_one_Si": 14, "O_O_bonds": 0}, "structure_from_the_learned_potentials": {"cell_angstrom": [10.5, 10.5, 29.0], "elements": "Si Si O O Si O Si O Si Si O O O O O O Si O O Si O O Si O O O O O Si O O O O Si O O Si Si O O Si O Si Si O O Si Si O O O O O O Si O O O O O O O Si O O Si O Si Si O O Si O O O O O O Hf O Hf O O O Hf O O O O O O O Hf O O Hf O O O Hf O Hf Hf Hf Hf O Hf O Hf Hf O Hf O O O O O Hf O O Hf Hf O O Hf Hf O O O O O O O O O Hf Hf O O O Hf O Hf Hf Li O O Ca O Ca O O Ca Ca Ca O Li Ca O", "tags": "010100001110000111011110010011111110011000011100010101100011100111101110222111122111211111221222111121221221211221212112212121111211122211211112111111111111111", "positions_angstrom": [[4.026, 0.804, 6.393], [2.129, 7.118, 17.645], [7.85, 9.579, 5.547], [5.642, 7.746, 9.672], [6.425, 9.243, 6.305], [7.815, 1.216, 8.761], [9.622, 6.257, 6.222], [5.628, 2.714, 9.04], [1.701, 7.992, 9.401], [2.182, 2.988, 10.635], [2.608, 7.768, 13.943], [0.784, 2.546, 5.702], [5.471, 4.987, 5.753], [0.204, 5.222, 5.522], [9.85, 6.064, 7.841], [1.919, 8.951, 8.213], [6.92, 2.096, 9.86], [0.362, 8.208, 10.355], [6.724, 6.075, 7.814], [6.37, 6.346, 9.364], [7.755, 6.095, 10.173], [2.15, 2.203, 9.242], [8.591, 4.775, 10.589], [9.876, 7.841, 5.875], [8.093, 5.905, 5.713], [3.021, 7.941, 10.421], [2.8, 4.302, 5.641], [1.184, 4.244, 7.715], [8.894, 6.48, 13.149], [6.429, 1.252, 11.176], [1.569, 6.338, 9.242], [1.989, 10.47, 10.243], [2.367, 6.215, 18.969], [4.646, 3.934, 9.342], [5.376, 5.211, 9.978], [3.598, 0.368, 7.926], [8.024, 10.09, 8.67], [4.585, 8.17, 10.852], [8.73, 8.071, 16.865], [4.524, 2.376, 6.237], [1.084, 0.961, 6.005], [5.212, 10.276, 5.921], [9.383, 9.387, 6.117], [9.639, 8.933, 11.113], [9.082, 5.126, 12.135], [1.45, 4.331, 11.02], [1.238, 4.073, 6.103], [2.177, 0.593, 8.715], [4.113, 4.438, 7.894], [4.777, 9.738, 11.224], [6.049, 7.687, 5.906], [3.801, 3.425, 10.701], [2.629, 0.649, 5.524], [8.4, 9.402, 10.134], [5.77, 0.097, 12.202], [6.734, 9.429, 7.907], [9.28, 9.691, 7.722], [1.032, 0.646, 7.593], [7.742, 3.378, 10.497], [9.9, 4.521, 9.716], [10.273, 10.345, 11.724], [10.432, 10.447, 5.424], [4.257, 4.004, 6.336], [4.932, 0.972, 13.365], [10.105, 6.06, 14.283], [1.338, 0.309, 11.664], [1.572, 1.948, 11.831], [0.467, 5.274, 8.735], [2.171, 9.282, 14.274], [9.286, 7.86, 12.317], [2.077, 10.158, 12.926], [6.55, 6.152, 6.22], [5.464, 9.83, 22.764], [7.93, 8.41, 21.422], [2.915, 9.953, 22.878], [1.651, 10.308, 19.257], [7.825, 4.384, 16.596], [0.049, 1.091, 20.84], [8.118, 2.308, 15.875], [10.438, 9.981, 22.921], [9.766, 1.406, 22.568], [8.591, 0.382, 15.516], [0.044, 8.033, 20.685], [9.706, 5.663, 17.933], [9.533, 4.744, 22.435], [0.851, 0.663, 16.98], [9.151, 2.415, 17.713], [9.489, 9.871, 18.497], [3.982, 0.705, 17.582], [0.254, 4.885, 20.872], [3.026, 6.611, 22.805], [7.954, 4.558, 21.251], [5.629, 1.69, 18.908], [0.53, 3.07, 22.714], [8.399, 6.436, 22.896], [6.686, 10.015, 21.195], [5.96, 5.126, 18.098], [7.038, 2.969, 19.442], [5.321, 5.188, 20.729], [2.877, 4.954, 15.277], [5.494, 1.354, 20.959], [4.107, 4.93, 19.102], [4.169, 8.293, 22.316], [1.859, 3.066, 21.189], [9.832, 9.696, 16.442], [2.682, 8.32, 20.902], [1.571, 10.016, 21.271], [1.219, 2.744, 19.213], [4.221, 1.106, 22.568], [10.43, 1.263, 18.77], [7.819, 6.607, 19.44], [9.591, 8.085, 22.473], [0.339, 6.496, 22.777], [4.037, 3.005, 19.203], [2.76, 4.858, 20.961], [3.43, 8.136, 17.523], [5.747, 1.797, 23.576], [5.655, 4.137, 16.171], [4.884, 5.464, 14.928], [8.617, 3.016, 23.277], [6.895, 6.385, 21.378], [7.877, 4.614, 18.666], [8.005, 0.926, 21.847], [2.606, 4.522, 13.409], [4.289, 4.994, 22.47], [9.947, 4.895, 15.991], [3.074, 10.166, 15.35], [6.141, 2.041, 16.932], [3.722, 4.644, 17.152], [3.445, 3.07, 22.639], [5.837, 9.702, 15.817], [5.442, 8.273, 20.634], [1.184, 3.944, 15.939], [5.518, 6.822, 22.752], [2.699, 1.202, 21.047], [1.653, 6.52, 21.207], [4.856, 0.86, 15.474], [6.5, 10.372, 19.163], [5.977, 4.349, 23.256], [7.533, 6.591, 13.907], [2.451, 9.952, 17.509], [3.953, 2.907, 15.391], [9.447, 7.649, 18.668], [6.806, 2.863, 22.337], [0.934, 7.283, 14.779], [4.721, 7.125, 12.06], [9.436, 3.324, 14.809], [4.771, 3.273, 13.121], [6.53, 2.928, 14.69], [5.599, 7.607, 13.974], [0.714, 9.133, 15.062], [6.703, 9.584, 12.983], [5.782, 8.692, 17.94], [2.491, 2.666, 17.364], [0.436, 3.73, 13.02], [0.876, 8.163, 17.825], [7.36, 9.769, 14.632], [2.61, 6.22, 11.897], [1.76, 6.406, 16.241]]}, "structure_after_r2SCAN": {"cell_angstrom": [10.5, 10.5, 29.0], "elements": "Si Si O O Si O Si O Si Si O O O O O O Si O O Si O O Si O O O O O Si O O O O Si O O Si Si O O Si O Si Si O O Si Si O O O O O O Si O O O O O O O Si O O Si O Si Si O O Si O O O O O O Hf O Hf O O O Hf O O O O O O O Hf O O Hf O O O Hf O Hf Hf Hf Hf O Hf O Hf Hf O Hf O O O O O Hf O O Hf Hf O O Hf Hf O O O O O O O O O Hf Hf O O O Hf O Hf Hf Li O O Ca O Ca O O Ca Ca Ca O Li Ca O", "tags": "010100001110000111011110010011111110011000011100010101100011100111101110222111122111211111221222111121221221211221212112212121111211122211211112111111111111111", "positions_angstrom": [[4.026, 0.804, 6.393], [2.029, 7.344, 17.452], [7.85, 9.579, 5.547], [5.638, 7.794, 9.614], [6.425, 9.243, 6.305], [7.815, 1.216, 8.761], [9.622, 6.257, 6.222], [5.628, 2.714, 9.04], [1.701, 7.972, 9.306], [2.216, 2.896, 10.648], [2.784, 7.746, 14.25], [0.784, 2.546, 5.702], [5.471, 4.987, 5.753], [0.204, 5.222, 5.522], [9.85, 6.064, 7.841], [1.898, 8.766, 8.008], [6.959, 2.14, 9.821], [0.342, 8.228, 10.211], [6.724, 6.075, 7.814], [6.36, 6.388, 9.352], [7.723, 6.125, 10.186], [2.195, 2.168, 9.242], [8.598, 4.818, 10.582], [9.876, 7.841, 5.875], [8.093, 5.905, 5.713], [3.041, 7.976, 10.314], [2.8, 4.302, 5.641], [1.184, 4.244, 7.715], [8.946, 6.51, 13.093], [6.486, 1.33, 11.14], [1.6, 6.284, 9.294], [1.98, 10.38, 10.157], [2.353, 6.479, 18.772], [4.669, 3.941, 9.314], [5.308, 5.271, 9.971], [3.598, 0.368, 7.926], [8.024, 10.09, 8.67], [4.581, 8.277, 10.779], [8.636, 8.479, 16.795], [4.524, 2.376, 6.237], [1.084, 0.961, 6.005], [5.212, 10.276, 5.921], [9.383, 9.387, 6.117], [9.676, 8.939, 11.05], [9.101, 5.156, 12.11], [1.421, 4.197, 11.0], [1.238, 4.073, 6.103], [2.177, 0.593, 8.715], [4.113, 4.438, 7.894], [4.798, 9.849, 11.124], [6.049, 7.687, 5.906], [3.797, 3.488, 10.674], [2.629, 0.649, 5.524], [8.403, 9.437, 10.137], [5.823, 0.169, 12.106], [6.734, 9.429, 7.907], [9.28, 9.691, 7.722], [1.032, 0.646, 7.593], [7.727, 3.442, 10.446], [9.897, 4.541, 9.709], [10.355, 10.316, 11.705], [10.432, 10.447, 5.424], [4.257, 4.004, 6.336], [5.034, 1.059, 13.273], [10.154, 6.161, 14.21], [1.432, 0.208, 11.626], [1.766, 1.82, 11.856], [0.467, 5.274, 8.735], [2.295, 9.306, 14.239], [9.352, 7.876, 12.252], [2.235, 9.88, 12.739], [6.55, 6.152, 6.22], [5.563, 10.102, 22.492], [8.029, 8.683, 21.15], [3.013, 10.226, 22.606], [1.749, 10.582, 19.016], [7.884, 4.614, 16.393], [0.175, 1.457, 20.567], [8.234, 2.576, 15.623], [10.536, 10.254, 22.649], [9.865, 1.679, 22.296], [8.703, 0.64, 15.296], [0.123, 8.31, 20.421], [9.73, 5.986, 17.786], [9.632, 5.017, 22.163], [0.998, 0.912, 16.724], [9.496, 2.929, 17.381], [9.595, 10.302, 18.295], [4.112, 0.893, 17.378], [0.342, 5.145, 20.608], [3.124, 6.883, 22.533], [8.053, 4.831, 20.979], [5.769, 1.903, 18.616], [0.628, 3.342, 22.442], [8.498, 6.709, 22.624], [6.784, 10.287, 20.923], [5.999, 5.44, 17.812], [7.191, 3.197, 19.108], [5.406, 5.45, 20.44], [2.987, 5.614, 14.943], [5.593, 1.627, 20.687], [4.167, 5.21, 18.78], [4.268, 8.565, 22.044], [1.958, 3.338, 20.917], [9.91, 9.987, 16.286], [2.781, 8.592, 20.63], [1.669, 10.289, 20.999], [1.462, 3.053, 18.907], [4.32, 1.379, 22.296], [10.612, 1.629, 18.484], [7.783, 6.939, 19.165], [9.69, 8.358, 22.201], [0.438, 6.769, 22.505], [4.226, 3.292, 18.787], [2.858, 5.13, 20.689], [3.352, 8.275, 17.182], [5.846, 2.069, 23.304], [5.747, 4.363, 15.913], [5.023, 5.692, 14.68], [8.715, 3.289, 23.005], [6.994, 6.657, 21.106], [7.923, 4.918, 18.399], [8.104, 1.199, 21.575], [2.86, 4.738, 13.217], [4.387, 5.266, 22.198], [10.206, 4.996, 15.935], [3.165, 10.34, 15.178], [6.363, 2.122, 16.664], [3.721, 5.036, 16.811], [3.544, 3.343, 22.367], [5.972, 9.771, 15.638], [5.526, 8.54, 20.38], [1.464, 4.167, 15.435], [5.616, 7.095, 22.48], [2.798, 1.474, 20.775], [1.751, 6.793, 20.935], [4.98, 0.938, 15.353], [6.612, 10.58, 18.906], [6.076, 4.622, 22.984], [7.582, 6.68, 13.83], [2.564, 10.165, 17.303], [4.27, 2.967, 15.258], [9.475, 7.942, 18.51], [6.905, 3.136, 22.065], [0.79, 7.482, 14.685], [4.728, 7.263, 12.0], [9.613, 3.526, 14.648], [4.921, 3.39, 13.035], [6.745, 3.284, 14.431], [5.736, 7.792, 13.846], [0.794, 9.301, 14.925], [6.79, 9.661, 12.844], [6.214, 8.76, 17.684], [2.66, 2.958, 16.936], [0.688, 3.842, 13.102], [0.848, 8.462, 17.651], [7.506, 9.929, 14.473], [3.009, 5.865, 11.289], [1.452, 6.505, 16.191]]}, "run_times": ["melt and quench of 2 cells with the learned potential PET-MAD, 64 runs (159 atoms): 1,928 to 5,851 s each on 4 vCPUs (AMD EPYC, Intel Xeon).", "r²SCAN relaxation, 124 runs (159 atoms): 124 to 1,254 s each on 16 vCPUs (AMD EPYC, Intel Xeon).", "HSE06 single point, 4 runs (159 atoms): 362 to 1,818 s each on 16 vCPUs (AMD EPYC, Intel Xeon)."]}